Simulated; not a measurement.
{"material": "amorphous Si₃₈H₂₉C₂₁N₁₂ at 2.510 g/cm³", "nominal_atomic_percent": {"C": 21.0, "H": 29.0, "N": 12.0, "Si": 38.0}, "how_its_cells_were_made": "Learned potentials (NEPs) cooled 6 melts of about 125 atoms (starting temperature 3600 to 4000 K) at 8.2 to 35 K/ps, at the stated density. Of several coolings of each, the amorphous one of lowest energy was annealed by the learned potential PET-MAD. The amorphous ones were 6 from the NEP fitted to PBEsol. VASP, in r²SCAN+rVV10 without spin, then relaxed each glass's atoms at 0 K. Springs hindered gas molecules from forming while it was hot. The density is an input. So fast a quench leaves far more dangling bonds than a real film has, and the composition may really crystallise or unmix.", "cell": "Number 5 of 6. One cell's values scatter about the glass's.", "atoms_in_the_cell": {"C": 26, "H": 37, "N": 15, "Si": 48}, "structure": {"method": "A learned potential's quench, last relaxed in r²SCAN+rVV10 by our DFT code.", "cubic_cell_side_angstrom": 10.807, "positions_angstrom": {"C": [[4.69, 3.63, 9.15], [3.77, 5.29, 0.64], [4.37, 9.7, 7.02], [10.57, 3.35, 5.55], [5.24, 7.85, 1.1], [4.83, 3.82, 5.86], [10.6, 4.48, 8.49], [9.41, 0.88, 0.37], [3.18, 8.29, 9.89], [3.67, 6.86, 6.11], [4.97, 0.31, 2.19], [4.9, 2.94, 2.77], [8.3, 7.11, 0.45], [9.51, 9.16, 6.62], [0.42, 6.98, 10.15], [4.29, 8.69, 3.96], [8.71, 6.76, 8.2], [7.24, 7.93, 3.24], [8.03, 4.06, 6.76], [9.3, 6.32, 5.2], [6.83, 5.01, 1.37], [6.67, 2.03, 0.24], [4.32, 6.04, 3.27], [9.46, 3.92, 0.62], [6.71, 8.04, 6.11], [6.03, 1.73, 7.74]], "H": [[2.93, 0.17, 3.95], [3.61, 2.19, 0.51], [7.16, 8.93, 3.72], [7.32, 0.03, 9.5], [0.74, 1.98, 7.71], [0.21, 0.56, 5.99], [7.77, 10.13, 4.75], [7.44, 1.66, 2.77], [10.14, 8.33, 3.95], [3.32, 2.04, 7.47], [4.4, 0.99, 9.73], [9.67, 1.29, 10.2], [2.15, 10.79, 8.12], [8.53, 4.07, 3.98], [0.19, 0.57, 2.72], [2.16, 4.35, 4.61], [4.87, 10.29, 10.6], [10.1, 2.36, 5.42], [3.28, 9.95, 1.55], [1.58, 2.12, 3.95], [8.71, 2.16, 8.48], [0.6, 2.26, 1.52], [8.5, 0.17, 8.14], [0.96, 9.07, 8.5], [2.6, 0.8, 5.96], [8.32, 1.42, 6.23], [0.05, 2.19, 9.77], [1.95, 3.87, 6.95], [2.34, 1.38, 2.3], [2.37, 3.67, 2.34], [6.89, 2.7, 4.62], [0.34, 4.06, 3.07], [8.83, 0.35, 3.57], [9.4, 2.3, 2.89], [0.02, 0.18, 8.37], [1.37, 9.63, 2.92], [5.61, 9.46, 9.31]], "N": [[9.48, 9.23, 9.77], [1.61, 9.21, 5.96], [2.23, 7.59, 1.71], [6.37, 5.65, 4.95], [5.84, 5.78, 7.71], [1.72, 3.86, 10.52], [7.19, 9.87, 1.04], [1.43, 6.97, 4.32], [10.25, 6.3, 2.29], [1.02, 9.77, 0.24], [0.69, 6.86, 7.11], [2.73, 5.56, 8.59], [7.55, 4.35, 9.41], [9.67, 9.31, 1.92], [5.18, 0.82, 5.07]], "Si": [[5.72, 0.21, 6.67], [7.64, 9.64, 6.15], [5.42, 7.6, 2.92], [4.81, 8.35, 5.78], [6.5, 6.59, 0.23], [9.79, 7.28, 6.78], [9.66, 10.08, 8.26], [8.13, 8.54, 1.68], [5.96, 5.03, 9.29], [4.58, 5.55, 5.01], [1.96, 9.37, 1.59], [2.64, 10.38, 6.78], [0.06, 3.62, 10.08], [5.41, 2.54, 4.59], [7.66, 0.42, 0.06], [3.22, 4.47, 9.84], [6.4, 4.72, 6.37], [9.11, 4.45, 5.3], [9.39, 7.5, 9.83], [10.06, 10.38, 3.29], [2.89, 7.29, 3.39], [7.79, 2.29, 7.32], [2.13, 4.61, 1.22], [0.79, 6.46, 1.16], [5.46, 9.74, 1.0], [8.77, 4.9, 8.27], [4.54, 8.66, 8.69], [4.53, 2.89, 7.42], [4.36, 10.6, 3.86], [3.72, 1.72, 1.9], [1.44, 8.59, 9.8], [10.15, 10.02, 0.4], [7.63, 3.67, 0.19], [0.04, 9.95, 5.53], [6.86, 7.37, 7.92], [5.01, 4.73, 2.05], [6.17, 1.73, 2.02], [3.64, 7.21, 0.46], [10.51, 6.91, 3.89], [5.48, 1.98, 9.58], [8.81, 5.58, 1.44], [1.04, 3.46, 4.23], [7.5, 6.96, 4.82], [4.06, 6.51, 7.87], [0.99, 5.97, 8.59], [0.59, 3.36, 7.2], [9.93, 2.3, 1.51], [1.85, 7.47, 5.95]]}}, "density": {"method": "It's an input.", "g_per_cm3": 2.51}, "pressure": {"method": "The static pressure at that density, in r²SCAN+rVV10 by our DFT code.", "known_error": "It was within 1.5 GPa of VASP's in 19 films. It depends on the quench, and isn't a prediction of a deposited film's stress.", "gpa": 0.7}, "thermal_conductivity": {"method": "Calculated by the harmonic theory of Allen and Feldman, in r²SCAN+rVV10 without spin, by our plane-wave PAW DFT code. That relaxed the cell's atoms again at its volume, to 0.003 eV/Å, and found its force constants by perturbation theory, at 500 eV and the k-point (¼, ¼, ¼). They were interpolated to 4×4×4 wavevectors, with the long-ranged forces of the Born charges. A mode's diffusivity sums its couplings to the others by the heat flux, and we gave that sum's delta function a Gaussian's standard deviation of 1.8 meV, which is four spacings of the lower half of the modes. The modes have Bose–Einstein statistics, and the structure is frozen at every temperature. Anharmonicity, the long free paths of sound waves, any electrons' heat and a film's interfaces are left out.", "known_error": "It failed its check, and can read far too low. For 17 films of silicon nitride, silicon and carbon at room temperature, it gave a median 0.7 of the measured value, and 0.4 to 1.0 for eight in ten. It told them apart no better than one constant does. Hydrogenated silicon came out at a third of the measured value, and a bulk diamond-like carbon at under a tenth. Three carbon films read 0.8 to 1.5 at room temperature, and 0.4 to 0.9 at 100 K.", "cautions": ["Some of these results are doubtful; see the notes after them."], "at_300_k_w_per_m_k": 0.993, "along_x_y_and_z_at_300_k_w_per_m_k": [1.06, 0.846, 1.07], "by_temperature_w_per_m_k": {"100 K": 0.39, "150 K": 0.606, "200 K": 0.771, "250 K": 0.897, "300 K": 0.993, "400 K": 1.13, "500 K": 1.21, "600 K": 1.26}, "notes_on_the_results": {"cautions": ["In this cell, halving or doubling the Gaussian changes the value at 100 K by 14%."]}}, "dielectric_response": {"method": "Perturbation theory in r²SCAN+rVV10 by our DFT code, on a shifted 2×2×2 mesh, with the ions' part from the harmonic modes at Γ. One soft mode can dominate that part in a cell.", "known_error": "These weren't checked against measurements, and defect levels in a quenched cell's gap can inflate them. In 16 cells the electronic constant was a median 7% above that of a method in VASP, and the static one 11%.", "electronic_dielectric_constant": 5.7, "static_dielectric_constant": 9.07, "mean_born_charges_e": {"C": -2.43, "H": -0.48, "N": -2.79, "Si": 2.56}}, "run_times": ["r²SCAN+rVV10 relaxation, perturbation theory with a field and Allen–Feldman sums in our DFT code (126 atoms): 708 s on 16 vCPUs (AMD EPYC)."]}